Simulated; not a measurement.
{"material": "monolayer PtS₂ on In(101)", "family": "contacts to monolayer semiconductors", "design": {"channel": "PtS2", "contact": "In", "face": null}, "system": "monolayer PtS₂ on In(101)", "channel": "PtS₂", "contact": "In", "contact_structure": "body-centred tetragonal", "contact_face": "(101)", "method": "One unstrained sheet on a slab of the contact, relaxed in r²SCAN+rVV10 by our DFT code, with 0.1 eV of Gaussian smearing, from a structure that the learned potential PET-MAD had chosen and relaxed. The Fermi level and the electrostatic potential are from r²SCAN+rVV10 single points in our DFT code. The work of separation is from r²SCAN+rVV10 single points on the whole and its two parts, in our DFT code. The free sheet's HSE06 band edges, from our DFT code, with corrections for spin–orbit coupling and the k-mesh from r²SCAN+rVV10 in VASP 6.6.1 (our patched build), are placed by the electrostatic potential at the sheet's innermost atoms. The values are the cells' weighted mean. The sheet can shift the work function even of this contact's underside, so that is taken from a single point on each bare slab, with the contact's atoms left in place, in r²SCAN+rVV10 in our DFT code. The change in the vacuum level is counted from that bare underside too, so it includes any change that the sheet makes by moving the contact's top atoms.", "check_against_measurements": {"summary": "Against published spectra of 18 monolayers on clean conductors (such as those of Bruix et al.), hole barriers were 0.20 eV off (root mean square, and 0.64 at worst), and the change from one channel to another 0.13 eV off, while three monolayer transistors' electron barriers (Xing et al. and Liu et al.) were 0.16 to 0.63 eV under the calculated ones. The change from one contact to another is much less sure: in those spectra it was 0.23 eV off, no better than predicting no change (0.20), and in devices, mostly of thicker flakes that were calculated as one sheet, it was 0.34 eV off against 0.42, a gain that rests on one laboratory's series, with only 5 of 14 large calculated changes measured at half their size or more. One more measured contact gave no result, as its relaxation didn't settle. A later comparison, with one spectrum each of MoSSe, WSSe, PtTe₂, phosphorene, arsenene and PbI₂ (such as that of Sakano et al.), was worse: their hole barriers were 0.38 eV off (0.73 for phosphorene), and a change of channel 0.41 eV, against 0.73 for predicting none. Beyond those, only the dichalcogenides of Mo and W, PtSe₂, InSe and GaSe were compared. The other properties, the metallic compounds and most of the other contacts weren't.", "properties": {"electron barrier": {"bar": "missed, with an error of 0.23 eV in a change of contact in spectra, against 0.20 for predicting no change, though it met the bar in devices and, over all the spectra, for a change of channel", "least_change_taken_as_resolved": "0.45 eV"}, "hole barrier": {"bar": "missed, with an error of 0.23 eV in a change of contact in spectra, against 0.20 for predicting no change, though it met the bar in devices and, over all the spectra, for a change of channel", "least_change_taken_as_resolved": "0.45 eV"}}, "failed": {"a barrier's change between two contacts, against spectra": "an error in a change of 0.23 eV, against a bar of 0.40 and 0.20 for predicting no change, though it beat that against devices"}}, "limits": "This is an ideal, clean and static contact to an undoped sheet, unlike a metal that is evaporated straight onto one. The free sheet's edges are moved rigidly, which leaves out the contact's screening of the gap and the mixing of their states. Barriers read from transistors can be far lower. Only pure Fe, Co and Ni have spin, and no charge density wave is looked for, though a contact's free top layer can relax into one. A thin slab's work function and the change in its vacuum level swing with its thickness, and the sheet can settle differently on each slab. Here the two slabs' changes are 0.16 eV apart (4.0% of the work function).", "definitions": "The electron barrier is the sheet's conduction edge less the Fermi level, and the hole barrier the Fermi level less its valence edge. The spacing is between the two facing planes of atoms. The work of separation parts the two without letting either relax.", "free_sheet": {"structure": "1T", "lattice_A": [3.523, 3.523], "ionisation_energy_eV": 6.964, "electron_affinity_eV": 4.313}, "values": {"electron_barrier_eV": null, "hole_barrier_eV": null, "work_function_of_slab_underside_eV": 3.929, "vacuum_level_change_on_adding_sheet_eV": 0.996, "rigid_work_of_separation_J_per_m2": 0.566, "spacing_between_outer_planes_A": 2.827}, "cells": [{"contact_thickness": "4 planes", "contact_strains": [0.0402, -0.0341], "area_A2": 86.0, "weight": 0.5, "values": {"electron_barrier_eV": null, "hole_barrier_eV": null, "work_function_of_slab_underside_eV": 3.851, "vacuum_level_change_on_adding_sheet_eV": 1.074, "rigid_work_of_separation_J_per_m2": 0.572, "spacing_between_outer_planes_A": 2.849}, "largest_force_eV_per_A": 0.038, "structure_from_learned_potential": {"cell_A": [[-1.762, 9.154, 0.0], [-8.808, -3.051, 0.0], [0.0, 0.0, 27.525]], "symbols": ["Pt", "S", "S", "Pt", "S", "S", "Pt", "S", "S", "Pt", "S", "S", "Pt", "S", "S", "Pt", "S", "S", "Pt", "S", "S", "Pt", "S", "S", "In", "In", "In", "In", "In", "In", "In", "In", "In", "In", "In", "In", "In", "In", "In", "In", "In", "In", "In", "In", "In", "In", "In", "In", "In", "In", "In", "In", "In", "In", "In", "In", "In", "In", "In", "In"], "positions_A": [[-6.819, -0.423, 19.249], [-6.825, 1.615, 20.51], [-5.072, 0.605, 18.005], [-8.589, 2.631, 19.25], [-8.587, 4.668, 20.507], [-6.829, 3.658, 18.009], [-3.295, -0.415, 19.255], [-3.306, 1.619, 20.513], [-1.555, 0.611, 17.994], [-5.066, 2.633, 19.251], [-5.066, 4.668, 20.523], [-3.304, 3.664, 18.024], [-6.824, 5.686, 19.252], [-6.823, 7.718, 20.514], [-5.044, 6.707, 18.012], [0.226, -0.419, 19.237], [0.223, 1.606, 20.505], [2.001, 0.605, 17.987], [-1.537, 2.629, 19.256], [-1.531, 4.666, 20.525], [0.22, 3.639, 18.006], [-3.298, 5.686, 19.268], [-3.292, 7.727, 20.515], [-1.541, 6.688, 18.007], [-5.705, -2.22, 15.213], [0.096, 0.085, 15.004], [-2.848, 0.946, 15.239], [-5.942, 0.869, 15.184], [-0.287, 3.234, 15.22], [-3.553, 3.946, 15.253], [-6.732, 3.884, 15.212], [-1.158, 6.23, 15.224], [-4.366, 6.972, 15.213], [-4.287, -0.719, 12.368], [-8.789, 6.401, 12.368], [-1.547, 1.316, 12.368], [-4.875, 2.333, 12.368], [-7.615, 0.298, 12.368], [-2.134, 4.367, 12.368], [-5.462, 5.384, 12.368], [-8.202, 3.35, 12.368], [-2.722, 7.418, 12.368], [-2.507, -0.42, 9.707], [-7.009, 6.699, 9.707], [-8.575, -1.437, 9.707], [-3.094, 2.631, 9.707], [-5.834, 0.597, 9.707], [-9.162, 1.614, 9.707], [-3.681, 5.682, 9.707], [-6.422, 3.648, 9.707], [-9.749, 4.665, 9.707], [-0.726, -0.122, 7.0], [-5.228, 6.998, 7.0], [-6.794, -1.139, 7.0], [-1.314, 2.93, 7.0], [-4.054, 0.895, 7.0], [-7.381, 1.912, 7.0], [-1.901, 5.981, 7.0], [-4.641, 3.947, 7.0], [-7.969, 4.964, 7.0]]}, "structure_after_dft": {"cell_A": [[-1.762, 9.154, 0.0], [-8.808, -3.051, 0.0], [0.0, 0.0, 27.525]], "symbols": ["Pt", "S", "S", "Pt", "S", "S", "Pt", "S", "S", "Pt", "S", "S", "Pt", "S", "S", "Pt", "S", "S", "Pt", "S", "S", "Pt", "S", "S", "In", "In", "In", "In", "In", "In", "In", "In", "In", "In", "In", "In", "In", "In", "In", "In", "In", "In", "In", "In", "In", "In", "In", "In", "In", "In", "In", "In", "In", "In", "In", "In", "In", "In", "In", "In"], "positions_A": [[-6.813, -0.425, 19.225], [-6.821, 1.609, 20.477], [-5.06, 0.6, 17.956], [-8.587, 2.628, 19.234], [-8.587, 4.665, 20.49], [-6.824, 3.655, 17.986], [-3.289, -0.422, 19.223], [-3.295, 1.604, 20.475], [-1.542, 0.603, 17.95], [-5.058, 2.629, 19.228], [-5.065, 4.66, 20.497], [-3.293, 3.655, 17.983], [-6.822, 5.684, 19.241], [-6.812, 7.721, 20.484], [-5.046, 6.694, 17.978], [0.227, -0.42, 19.224], [0.235, 1.604, 20.478], [2.005, 0.598, 17.958], [-1.528, 2.624, 19.231], [-1.528, 4.654, 20.496], [0.228, 3.64, 17.968], [-3.297, 5.678, 19.251], [-3.291, 7.719, 20.49], [-1.54, 6.686, 17.983], [-5.647, -2.126, 15.184], [0.106, 0.139, 14.986], [-2.945, 0.956, 15.17], [-6.079, 0.933, 15.1], [-0.396, 3.246, 15.133], [-3.639, 3.973, 15.129], [-6.771, 3.958, 15.133], [-1.12, 6.251, 15.136], [-4.294, 7.025, 15.117], [-4.287, -0.719, 12.374], [-8.789, 6.401, 12.374], [-1.547, 1.316, 12.374], [-4.875, 2.333, 12.374], [-7.615, 0.298, 12.374], [-2.134, 4.367, 12.374], [-5.462, 5.384, 12.374], [-8.202, 3.35, 12.374], [-2.722, 7.418, 12.374], [-2.507, -0.42, 9.748], [-7.009, 6.699, 9.748], [-8.575, -1.437, 9.748], [-3.094, 2.631, 9.748], [-5.834, 0.597, 9.748], [-9.162, 1.614, 9.748], [-3.681, 5.682, 9.748], [-6.422, 3.648, 9.748], [-9.749, 4.665, 9.748], [-0.726, -0.122, 7.115], [-5.228, 6.998, 7.115], [-6.794, -1.139, 7.115], [-1.314, 2.93, 7.115], [-4.054, 0.895, 7.115], [-7.381, 1.912, 7.115], [-1.901, 5.981, 7.115], [-4.641, 3.947, 7.115], [-7.969, 4.964, 7.115]]}}, {"contact_thickness": "5 planes", "contact_strains": [0.0402, -0.0341], "area_A2": 86.0, "weight": 0.5, "values": {"electron_barrier_eV": null, "hole_barrier_eV": null, "work_function_of_slab_underside_eV": 4.007, "vacuum_level_change_on_adding_sheet_eV": 0.918, "rigid_work_of_separation_J_per_m2": 0.559, "spacing_between_outer_planes_A": 2.805}, "largest_force_eV_per_A": 0.028, "structure_from_learned_potential": {"cell_A": [[-1.762, 9.154, 0.0], [-8.808, -3.051, 0.0], [0.0, 0.0, 30.224]], "symbols": ["Pt", "S", "S", "Pt", "S", "S", "Pt", "S", "S", "Pt", "S", "S", "Pt", "S", "S", "Pt", "S", "S", "Pt", "S", "S", "Pt", "S", "S", "In", "In", "In", "In", "In", "In", "In", "In", "In", "In", "In", "In", "In", "In", "In", "In", "In", "In", "In", "In", "In", "In", "In", "In", "In", "In", "In", "In", "In", "In", "In", "In", "In", "In", "In", "In", "In", "In", "In", "In", "In", "In", "In", "In", "In"], "positions_A": [[-11.494, 0.551, 21.949], [-11.493, 2.589, 23.204], [-9.734, 1.577, 20.705], [-13.246, 3.604, 21.932], [-13.25, 5.63, 23.2], [-11.475, 4.627, 20.678], [-7.971, 0.554, 21.947], [-7.972, 2.588, 23.219], [-6.207, 1.583, 20.72], [-9.728, 3.606, 21.946], [-9.727, 5.638, 23.204], [-7.948, 4.625, 20.704], [-11.486, 6.651, 21.943], [-11.49, 8.688, 23.208], [-9.74, 7.68, 20.701], [-4.442, 0.55, 21.952], [-4.437, 2.585, 23.224], [-2.686, 1.561, 20.706], [-6.204, 3.606, 21.964], [-6.2, 5.648, 23.208], [-4.444, 4.609, 20.704], [-7.962, 6.658, 21.945], [-7.973, 8.691, 23.208], [-6.221, 7.686, 20.69], [-5.578, -1.131, 17.938], [0.386, -1.256, 17.883], [-3.068, 1.197, 17.914], [-6.367, 1.852, 17.942], [0.123, 1.821, 17.9], [-3.972, 4.171, 17.914], [-7.111, 4.901, 17.903], [-0.733, 4.824, 17.915], [-4.386, 7.199, 17.712], [-4.287, -0.719, 15.068], [-8.789, 6.401, 15.068], [-1.547, 1.316, 15.068], [-4.875, 2.333, 15.068], [-7.615, 0.298, 15.068], [-2.134, 4.367, 15.068], [-5.462, 5.384, 15.068], [-8.202, 3.35, 15.068], [-2.722, 7.418, 15.068], [-2.507, -0.42, 12.373], [-7.009, 6.699, 12.373], [-8.575, -1.437, 12.373], [-3.094, 2.631, 12.373], [-5.834, 0.597, 12.373], [-9.162, 1.614, 12.373], [-3.681, 5.682, 12.373], [-6.422, 3.648, 12.373], [-9.749, 4.665, 12.373], [-0.726, -0.122, 9.715], [-5.228, 6.998, 9.715], [-6.794, -1.139, 9.715], [-1.314, 2.93, 9.715], [-4.054, 0.895, 9.715], [-7.381, 1.912, 9.715], [-1.901, 5.981, 9.715], [-4.641, 3.947, 9.715], [-7.969, 4.964, 9.715], [-9.516, 6.279, 7.0], [-3.448, 7.296, 7.0], [-5.014, -0.84, 7.0], [-8.341, 0.177, 7.0], [-2.273, 1.194, 7.0], [-5.601, 2.211, 7.0], [-8.928, 3.228, 7.0], [-2.861, 4.245, 7.0], [-6.188, 5.262, 7.0]]}, "structure_after_dft": {"cell_A": [[-1.762, 9.154, 0.0], [-8.808, -3.051, 0.0], [0.0, 0.0, 30.224]], "symbols": ["Pt", "S", "S", "Pt", "S", "S", "Pt", "S", "S", "Pt", "S", "S", "Pt", "S", "S", "Pt", "S", "S", "Pt", "S", "S", "Pt", "S", "S", "In", "In", "In", "In", "In", "In", "In", "In", "In", "In", "In", "In", "In", "In", "In", "In", "In", "In", "In", "In", "In", "In", "In", "In", "In", "In", "In", "In", "In", "In", "In", "In", "In", "In", "In", "In", "In", "In", "In", "In", "In", "In", "In", "In", "In"], "positions_A": [[-11.482, 0.54, 21.852], [-11.48, 2.576, 23.101], [-9.714, 1.562, 20.6], [-13.23, 3.59, 21.828], [-13.226, 5.608, 23.086], [-11.449, 4.612, 20.551], [-7.955, 0.54, 21.848], [-7.962, 2.577, 23.11], [-6.186, 1.565, 20.605], [-9.712, 3.593, 21.845], [-9.707, 5.627, 23.083], [-7.935, 4.607, 20.571], [-11.469, 6.637, 21.831], [-11.478, 8.668, 23.095], [-9.718, 7.669, 20.568], [-4.425, 0.537, 21.853], [-4.429, 2.57, 23.116], [-2.67, 1.553, 20.592], [-6.19, 3.589, 21.858], [-6.193, 5.629, 23.09], [-4.426, 4.597, 20.588], [-7.948, 6.642, 21.826], [-7.955, 8.666, 23.091], [-6.202, 7.676, 20.564], [-5.573, -1.014, 17.873], [0.523, -1.153, 17.82], [-3.058, 1.183, 17.791], [-6.308, 1.988, 17.781], [0.095, 1.913, 17.73], [-3.743, 4.223, 17.773], [-6.909, 5.056, 17.77], [-0.622, 4.952, 17.791], [-4.306, 7.244, 17.648], [-4.287, -0.719, 15.022], [-8.789, 6.401, 15.022], [-1.547, 1.316, 15.022], [-4.875, 2.333, 15.022], [-7.615, 0.298, 15.022], [-2.134, 4.367, 15.022], [-5.462, 5.384, 15.022], [-8.202, 3.35, 15.022], [-2.722, 7.418, 15.022], [-2.507, -0.42, 12.438], [-7.009, 6.699, 12.438], [-8.575, -1.437, 12.438], [-3.094, 2.631, 12.438], [-5.834, 0.597, 12.438], [-9.162, 1.614, 12.438], [-3.681, 5.682, 12.438], [-6.422, 3.648, 12.438], [-9.749, 4.665, 12.438], [-0.726, -0.122, 9.87], [-5.228, 6.998, 9.87], [-6.794, -1.139, 9.87], [-1.314, 2.93, 9.87], [-4.054, 0.895, 9.87], [-7.381, 1.912, 9.87], [-1.901, 5.981, 9.87], [-4.641, 3.947, 9.87], [-7.969, 4.964, 9.87], [-9.516, 6.279, 7.255], [-3.448, 7.296, 7.255], [-5.014, -0.84, 7.255], [-8.341, 0.177, 7.255], [-2.273, 1.194, 7.255], [-5.601, 2.211, 7.255], [-8.928, 3.228, 7.255], [-2.861, 4.245, 7.255], [-6.188, 5.262, 7.255]]}}], "notes_on_the_results": {"why_null": "Values of electron_barrier_eV and hole_barrier_eV that aren't known to be sound are left out.", "notes": ["in the first cell, the contact's top atoms have rearranged, by up to 0.81 Å over the learned potential's relaxation and DFT's, while the slab's underside was held flat, so the barriers and the step in the vacuum level include any change that this makes in the contact", "in the second cell, the contact's top atoms have rearranged, by up to 0.85 Å over the learned potential's relaxation and DFT's, while the slab's underside was held flat, so the barriers and the step in the vacuum level include any change that this makes in the contact"]}, "run_times": ["starting structure from the learned potential PET-MAD, 2 runs (60 to 69 atoms): 38 to 72 s each on 16 vCPUs (AMD EPYC, Intel Xeon).", "r²SCAN+rVV10 relaxation in our DFT code, 2 runs (60 to 69 atoms): 185 to 339 s each on 16 vCPUs (AMD EPYC).", "r²SCAN+rVV10 single point in our DFT code (60 atoms): 155 s on 16 vCPUs (AMD EPYC).", "r²SCAN+rVV10 single points on the whole and its two parts in our DFT code, 2 runs (60 to 69 atoms): 234 to 403 s each on 16 vCPUs (AMD EPYC, Intel Xeon).", "r²SCAN+rVV10 single point in our DFT code (69 atoms): 80 s on 60 vCPUs (AMD EPYC).", "single point in r²SCAN+rVV10, in our DFT code (36 atoms): 65 s on 8 vCPUs (AMD EPYC).", "single point in r²SCAN+rVV10, in our DFT code (45 atoms): 60 s on 16 vCPUs (AMD EPYC)."]}